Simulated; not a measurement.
{"formula": "TiIrP", "space_group": "P2_1/m", "property": "Bader charges", "method": {"name": "r²SCAN, with Bader's analysis of the density", "program": "our DFT code", "known_error": "In our tests on over 100 crystals, our DFT code's and VASP's mean charges of an element differed by 0.01 e in the median, and by about 0.3 e at most, in perchlorates, where our DFT code's match a calculation with all the electrons."}, "notes": ["Sites are numbered by element in the order of the structure's list, and are given only where an element's atoms differ by 0.05 e or more.", "A Bader charge is not an oxidation state: in a salt it's usually smaller, and in an alloy it also counts how the atoms share the space.", "Our own script averages the atoms' charges, and gives any maximum of the density on a bond between two like atoms of a non-metal or metalloid to those atoms.", "Electrons between the atoms, as in an electride, count as an atom's unless the density has a maximum there.", "The values leave out spin–orbit coupling."], "caution": "The crystal's structure or ground state is in some doubt; see the notes after the results.", "values": {"mean_charges_e": {"Ti": 1.51, "Ir": -0.81, "P": -0.7}, "charges_of_unlike_sites_e": {"Ir1": -0.73, "Ir2": -0.85, "Ir3": -0.85, "P1": -0.65, "P2": -0.76, "P3": -0.69}, "mean_basin_volumes_Å3": {"Ti": 9.5, "Ir": 17.7, "P": 14.6}}, "structure": {"cell": {"a": 6.269, "b": 3.729, "c": 10.712, "beta": 90.47}, "sites": [["Ti", "2e", 0.0244, 0.25, 0.2128], ["Ti", "2e", 0.5318, 0.25, 0.1159], ["Ti", "2e", 0.6498, 0.25, 0.4217], ["Ir", "2e", 0.0253, 0.25, 0.5932], ["Ir", "2e", 0.1493, 0.25, 0.9587], ["Ir", "2e", 0.6331, 0.25, 0.7083], ["P", "2e", 0.2487, 0.25, 0.4178], ["P", "2e", 0.2701, 0.25, 0.7528], ["P", "2e", 0.7538, 0.25, 0.916]], "relaxed_in": "r²SCAN", "starting_structure": "a calculated one from the Alexandria database"}, "ground_state": {"method": "r²SCAN", "program": "our DFT code", "energy_above_hull_meV_per_atom": 23, "magnetic_order": "none"}, "notes_on_the_results": {"notes": ["The remaining notes are on the crystal's structure and ground state.", "The crystal lies 23 meV per atom above another structure of this formula, one built by analogy with a form of TiCoP, in space group Pnma."]}, "run_times": {"this_property": ["Our DFT code, r²SCAN single point with Bader charges (18 atoms, 336 k-points): 45 s on 16 vCPUs (Intel Xeon)."]}}